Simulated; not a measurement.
{"formula": "FeIr5In4", "space_group": "P4/mmm", "property": "magnetic ground state among collinear orders", "method": {"name": "r²SCAN", "program": "dft", "known_error": "On metals of V to Ni other than oxides and halides in our tests, it told rightly whether a magnet has a net moment or is an antiferromagnet in 82 of 96, made strong magnets' net moments 14% too large on average, and gave moments to 13 of 22 that have no magnetic order. Its competing phases and elements may have used any of our builds. Put on one zero, their energies agreed within 0.13 meV per atom in nine of ten, but about one magnetic run in fifty ended in another state."}, "notes": ["The moments are spins alone, and a site's is that within a sphere whose radius is about 0.4 of its atom's shortest bond.", "A label such as Ir2 counts that element's sites, in the structure's order.", "The values with spin–orbit coupling rest on a further run, with no atom moved and the spins started along c. All the others leave it out.", "r²SCAN puts the magnetic metals Cr, Fe and Co too low in energy beside many of their compounds, so one that has been made can seem unstable, most of all where that element is among its competing phases.", "Plain r²SCAN's moments in the antiferromagnetic metals that we tested were about right where the measured ones are large, but 1 to 2 μB too high where those are about 2 μB or less. Plain r²SCAN also gives moments, small or large, to many metals that have no magnetic order."], "caution": "Some of these results are doubtful; see the notes after them.", "values": {"magnetic_order": "antiferromagnetic", "kind_of_order_is_decided_in_this_method": false, "net_moment_μB_per_formula_unit": 0.0, "site_moments_μB": {"Fe": [3.42, -3.42], "Ir2": [0.55, -0.55]}, "with_spin_orbit": {"sizes_of_spin_moments_μB": {"Fe": 3.39, "Ir": {"from": 0.0, "to": 0.52}}}, "without_it_on_the_same_k_points": {"sizes_of_spin_moments_μB": {"Fe": 3.41, "Ir": {"from": 0.0, "to": 0.54}}}, "list_of_orders": [{"order": "parallel spins", "energy_meV_per_magnetic_atom": 0}, {"order": "the ground state's order (spins opposed in none of the Fe–Fe pairs at 3.05 Å and all at 17.38 Å)", "energy_meV_per_magnetic_atom": 1.5}, {"order": "spins opposed in all of the Fe–Fe pairs at 3.05 Å and all at 17.38 Å", "energy_meV_per_magnetic_atom": 61}, {"order": "spins opposed in half of the Fe–Fe pairs at 3.05 Å and none at 17.38 Å", "energy_meV_per_magnetic_atom": 69}]}, "structure": {"cell": {"a": 3.051, "c": 17.336}, "sites": [["Fe", "1a", 0, 0, 0], ["Ir", "1d", 0.5, 0.5, 0.5], ["Ir", "2h", 0.5, 0.5, 0.0839], ["Ir", "2h", 0.5, 0.5, 0.2928], ["In", "2g", 0, 0, 0.1901], ["In", "2g", 0, 0, 0.3966]], "relaxed_in": "r²SCAN", "starting_structure": "a guess, made by putting other elements into a known structure and scaling its cell"}, "ground_state": {"method": "r²SCAN", "program": "dft", "energy_above_hull_meV_per_atom": 72}, "notes_on_the_results": {"notes": ["By their coarse meshes of k-points, the list's energies can be several meV off.", "The magnetic order is undecided, since the lowest states are too close to rank with confidence. One of them has a net moment of 4.5 μB per formula unit, and the values are for another. Spins are parallel out to 17.26 Å, and opposed in all of the Fe–Fe pairs at 17.34 Å and in all at 17.60 Å. The spins form alternating (001) layers, 17.3 Å apart.", "This is the lowest state found from 14 collinear starts. The list's distances and energies, per Fe, are from rougher runs with fewer k-points, on the structure relaxed from parallel spins. With the two compared states relaxed and with the full k-points, this state lies 2.3 meV per Fe below parallel spins. The list leaves out further states, from +71 up."]}}